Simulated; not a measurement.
{"formula": "Zr6AuC4", "space_group": "Cmcm", "property": "electric field gradients and quadrupole couplings", "method": {"name": "r²SCAN", "program": "dft", "known_error": "These runs use's own PAW data, which differ from the ground state's."}, "notes": ["The gradients are for atoms at rest. Vzz is the tensor's principal value of largest size. A coupling is the size of eQVzz/h, for the isotope's tabulated quadrupole moment Q (Stone, IAEA, INDC(NDS)-0833, 2021). A site's number counts its element's sites in the structure's order.", "Spin–orbit coupling is left out, which can move the gradients at and beside Au. In our tests it moved some heavy elements' by next to nothing, and Bi's in Bi₂Se₃ by over half."], "caution": "Some of these results are doubtful; see the notes after them.", "structure": {"cell": {"a": 3.385, "b": 11.262, "c": 17.792}, "sites": [["Zr", "4a", 0, 0, 0], ["Zr", "4c", 0, 0.1477, 0.25], ["Zr", "8f", 0, 0.2755, 0.5772], ["Zr", "8f", 0, 0.4619, 0.149], ["Au", "4c", 0, 0.8374, 0.25], ["C", "8f", 0, 0.0894, 0.1217], ["C", "8f", 0, 0.3609, 0.0395]], "relaxed_in": "r²SCAN", "starting_structure": "a calculated one from the Alexandria database"}, "values": {"sites": {"Zr1": {"Vzz_1e21_V_per_m2": -3.27, "asymmetry": 0.48, "isotope": "91Zr", "quadrupole_coupling_size_MHz": 13.9, "highest_NQR_line_MHz": 4.01}, "Zr2": {"Vzz_1e21_V_per_m2": -10.3, "asymmetry": 0.06, "isotope": "91Zr", "quadrupole_coupling_size_MHz": 43.7, "highest_NQR_line_MHz": 13.1}, "Zr3": {"Vzz_1e21_V_per_m2": 5.07, "asymmetry": 0.07, "isotope": "91Zr", "quadrupole_coupling_size_MHz": 21.6, "highest_NQR_line_MHz": 6.47}, "Zr4": {"Vzz_1e21_V_per_m2": -1.0, "asymmetry": 0.7, "isotope": "91Zr", "quadrupole_coupling_size_MHz": 4.25, "highest_NQR_line_MHz": 1.18}, "Au": {"Vzz_1e21_V_per_m2": 27.3, "asymmetry": 0.91, "Vzz_axis": "along a", "isotope": "197Au", "quadrupole_coupling_size_MHz": 361, "highest_NQR_line_MHz": 204}, "C1": {"Vzz_1e21_V_per_m2": 0.29, "asymmetry": 0.81}, "C2": {"Vzz_1e21_V_per_m2": -0.8, "asymmetry": 0.5}}}, "ground_state": {"method": "r²SCAN", "program": "dft", "energy_above_hull_meV_per_atom": 0, "magnetic_order": "none"}, "notes_on_the_results": {"notes": ["By Löwdin's projections in the DFT code, Au's d orbitals hold 9.46 electrons, and dxy + dx²−y² − (dxz + dyz)/2 − dz² is −0.02, with z along the axis of Vzz. These counts move charge from anions to cations, so they compare only between sites with like neighbours, and to about 0.03 electron. A positive imbalance makes Vzz more positive, but uneven p orbitals, which aren't counted, often outweigh it.", "The gradient at Au is less sure than the known error says. Those of linear gold(I) were 11 to 38% too small, and those of square-planar gold(III) up to 1.9 mm/s off, most of all where the measured one is near zero.", "At Zr1, Zr2, Zr3, Zr4, C1 and C2, a coarser mesh of k-points may change the gradient by up to a quarter, or by 0.04 × 10²¹ V/m² where it is small.", "Where the asymmetry is near 1, Vzz's sign and axis say little."]}, "run_times": {"this_property": ["r²SCAN single point with electric field gradients (22 atoms, 588 k-points): 2.5 min on 4 vCPUs (Intel Xeon).", "r²SCAN single point with electric field gradients on a coarser k-mesh as a check (22 atoms, 300 k-points): 2.5 min on 4 vCPUs (Intel Xeon).", "r²SCAN single point (22 atoms, 300 k-points): 24 s on 16 vCPUs (AMD EPYC).", "Together these used 26 vCPU-minutes."]}}